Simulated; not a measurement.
{"formula": "MnPt2Au", "space_group": "P4/mmm", "property": "orbital make-up of the electronic states", "method": {"name": "r²SCAN, with Löwdin's projections of the states", "program": "our DFT code", "known_error": "In our tests on 61 crystals, our DFT code and VASP agreed within 0.05 eV on a centre and 1 point on a share nine times in ten, but another choice of orbitals often changes a share by 10 to 60% of itself, and typically moves a centre by 0.1 eV, or by 0.3 for an early metal's d and 0.7 for a metal's p."}, "notes": ["Our DFT code projects the states on free atoms' orbitals, made orthogonal by Löwdin's method, and our own script averages over energy, so counts and shares are approximate.", "A shell's centre is the mean energy of the middle 80% of its filled states, over all its element's atoms, and its marks are the means around their 10% and 90% points. Its count includes its share of the bonds, so a formally empty shell has one too.", "Energies are from the Fermi level, and states are counted down to −12 eV. A shell may have gaps between its marks, so its centre is a mean and needn't be a level. Weight in a distant band can pull a mark far out, and the centre too.", "Densities of states are of both spins, and are converged to about 5%, except beside narrow peaks and in dips. Those at the Fermi level are averaged over about 0.1 eV, so beside a steep edge they take in its tail.", "The rest of the states lies in shells that aren't named, such as most elements' outer s, or in no orbital, as between the atoms. Most metals' empty p shells aren't projected on, so their neighbours' counts and shares take in part of that weight.", "These states are calculated without spin–orbit coupling, which would split Au 5d and Pt 5d.", "The remaining notes are on the crystal's structure and ground state.", "r²SCAN can give a metal moments that are too large, or that the real one lacks, and can choose the wrong order."], "caution": "The crystal's structure or ground state is in some doubt; see the notes after the results.", "structure": {"cell": {"a": 3.978, "c": 3.934}, "sites": [["Mn", "1a", 0, 0, 0], ["Pt", "2e", 0, 0.5, 0.5], ["Au", "1c", 0.5, 0.5, 0]], "relaxed_in": "r²SCAN", "starting_structure": "a calculated one from the Alexandria database"}, "values": {"filled_shells": {"Mn 3d": {"electrons_per_atom": 5.5, "centre_eV": -2.99, "lower_mark_eV": -5.2, "upper_mark_eV": -1.1}, "Pt 5d": {"electrons_per_atom": 9.1, "centre_eV": -2.93, "lower_mark_eV": -5.7, "upper_mark_eV": -0.8}, "Au 5d": {"electrons_per_atom": 9.6, "centre_eV": -4.72, "lower_mark_eV": -6.3, "upper_mark_eV": -1.8}}, "states_at_the_fermi_level_per_eV_per_atom": 0.4, "mean_states_per_eV_per_atom_in_ranges_from_the_fermi_level": {"−1.5 to 0 eV": 1.06, "−0.3 to 0 eV": 0.62, "0 to 0.3 eV": 0.31, "0 to 1.5 eV": 0.24}, "shares_at_the_fermi_level_percent": {"Pt 5d": 55, "Au 5d": 11, "Mn 3d": 10, "the rest": 24}, "states_at_the_fermi_level_per_eV_per_atom_of_its_element": {"Mn 3d": 0.16, "Pt 5d": 0.44, "Au 5d": 0.17}}, "ground_state": {"method": "r²SCAN", "program": "our DFT code", "energy_above_hull_meV_per_atom": 38, "magnetic_order": "ferromagnetic", "kind_of_order_is_decided_in_this_method": false}, "notes_on_the_results": {"notes": ["Within 1.5 eV of the Fermi level the density of states, per eV and atom and averaged over about 0.1 eV, is highest (1.44) at the lower end of that range. Within 1.5 eV of the Fermi level it is lowest (0.14) at +1.00 eV.", "The remaining notes are on the crystal's structure and ground state.", "The magnetic order is undecided, since the lowest states are too close to rank with confidence."]}, "run_times": {"this_property": ["Our DFT code, r²SCAN single point with density of states (4 atoms, 9×9×9 k-mesh, 17×17×17 k-mesh for the density of states, spin-polarised): 35 s on 4 vCPUs (AMD EPYC)."]}}